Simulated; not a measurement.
{"formula": "Y4SiAs2Se", "space_group": "I-4m2", "property": "optical response and colour of a metal", "method": {"name": "r²SCAN", "program": "dft", "known_error": "In our tests on 21 metals, its reflectance near 633 nm missed the measured one by 4 percentage points in the median, but by 19 to 28 in copper, TiN and AuAl₂, and in an earlier test by 38 in VN."}, "notes": ["The spectrum is that of independent particles, without local fields or spin–orbit coupling. The free electrons' damping isn't calculated, but taken as 0.1 eV. The transitions between bands are smeared by 0.1 eV, and their lifetimes, which would smooth peaks and dips, are left out.", "A reflectance is a flat surface's at normal incidence, and the colour is that of its mirror reflection in daylight. They and ε are means over polarisations. The film is free-standing and has that mean ε, and the sunlight is AM1.5G. The sphere is far smaller than the wavelength, and a value for a range is a mean over photon energy.", "The lowest plasmon is taken as the first energy at which ε₁ rises through zero with an ε₂ under 2, or under 5 if that zero is sharp. The strongest peak of energy loss can lie far higher. Over 8 eV ε₁ often grazes zero, so the plasmon can be many eV wide, and another zero could have counted. Its energy hasn't been tested against measurement."], "values": {"unscreened_plasma_energy_of_free_electrons_eV": 1.89, "polarisation_of_plasmon_and_onset": "none, as they are those of the mean ε", "lowest_plasmon_eV": 16.18, "interband_onset_eV": null, "reflectance_percent": {"450 nm": 34, "550 nm": 35, "633 nm": 35, "650 nm": 35}, "permittivity_at_633_nm": {"ε1": 7.1, "ε2": 9.3}, "interband_ε2": {"0.5 eV": 23, "0.75 eV": 19, "1 eV": 12, "1.25 eV": 11, "1.5 eV": 10, "2 eV": 9.3, "3 eV": 9.3, "5 eV": 8.8}, "colour_CIELAB": {"L*": 66, "a*": 0, "b*": 1, "C*": 1}, "sunlight_absorbed_by_an_opaque_piece_percent": 62, "daylight_through_a_10_nm_film_percent": 42, "width_of_hyperbolic_range_eV": 0.0, "absorption_of_a_small_sphere_in_water_um2_per_um3": {"400 to 700 nm": 13, "700 to 1350 nm": 7.2}, "mean_interband_ε2_from_800_to_2500_nm": 14}, "structure": {"cell": {"a": 5.816, "c": 11.648}, "sites": [["Y", "4e", 0, 0, 0.2487], ["Y", "4f", 0, 0.5, 0.0038], ["Si", "2a", 0, 0, 0], ["As", "2b", 0, 0, 0.5], ["As", "2c", 0, 0.5, 0.25], ["Se", "2d", 0, 0.5, 0.75]], "relaxed_in": "r²SCAN", "starting_structure": "a calculated one from the Alexandria database"}, "ground_state": {"method": "r²SCAN", "program": "dft", "energy_above_hull_meV_per_atom": 29, "magnetic_order": "none"}, "notes_on_the_results": {"notes": ["The free electrons' plasma energy is 1.89 eV (1.9 across c and 2.0 along c). The mean ε₁ first rises through zero at 0.35 eV, but with an ε₂ of 28 that is too damped to count as a plasmon. The lowest zero that is sharp, or has little loss, is the plasmon at 16.18 eV.", "The mean ε₂ of the transitions between bands is already over 1 at 0.3 eV, the lowest energy that is looked at, so no onset is given. A clear window, in which it stays under 1 just above the plasmon, is looked for only where the plasmon lies under 5 eV.", "The absorption of a small sphere of it in water has no strong, clear peak between 0.5 and 5 eV, but rises to 45 μm² per μm³ by 5 eV. The sphere's plasmon needs ε₁ near −3.5 and a small ε₂.", "From 6.24 eV to 6.64 eV, ε₁ is negative for one polarisation and positive for another, and that is the widest of several such stretches. But to count as hyperbolic it has to be larger in size than ε₂ in both, and no such range is 0.05 eV wide. Within that stretch it comes nearest at 6.44 eV, where ε is 0.46 + 6.8i across c and −0.32 + 6.4i along c."]}, "run_times": {"this_property": ["r²SCAN single point with independent-particle optics (8 atoms, 392 k-points, 196-point k-mesh for the optics, 123 bands, k·p interpolation between the k-points): 71 s on 4 vCPUs (AMD EPYC)."]}}